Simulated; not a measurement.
{"formula": "Ca3InP3", "space_group": "Pnma", "property": "point defect", "of": {"defect": "C on P's site", "site": ["P", "4c", 0.0511, 0.25, 0.367]}, "method": {"name": "HSE06 supercell at one k-point, with the atoms held where r²SCAN left them after a search in PBEsol, and corrected for its size", "program": "VASP 6.6.1, with our DFT code for the band gap and the permittivities, and pydefect 0.10.1 for the correction", "known_error": "Only two deep acceptors' levels were checked, which were 0.06 and 0.13 eV deeper than measured; it binds localised holes less deeply than our study in r²SCAN, by up to 2 eV in the widest gaps."}, "notes": ["Only the nearest neighbours are listed, so longer bonds may be left out.", "The remaining notes are on the crystal's structure and ground state.", "The gap in r²SCAN is typically 20 to 30% too narrow, by our tests."], "structure": {"cell": {"a": 12.064, "b": 4.145, "c": 13.512}, "sites": [["Ca", "4c", 0.0665, 0.25, 0.1016], ["Ca", "4c", 0.2698, 0.25, 0.2896], ["Ca", "4c", 0.3471, 0.25, 0.0053], ["In", "4c", 0.0508, 0.25, 0.7], ["P", "4c", 0.0511, 0.25, 0.367], ["P", "4c", 0.1028, 0.25, 0.8865], ["P", "4c", 0.2526, 0.25, 0.6287]], "relaxed_in": "r²SCAN", "starting_structure": "a calculated one from the Materials Project"}, "values": {"host_band_gap_eV": 1.68, "stable_charges": [0, -1], "further_charges_may_be_stable": true, "transition_levels": [{"charges": "0/-1", "above_valence_band_eV": 0.11, "below_conduction_band_eV": 1.56}]}, "ground_state": {"method": "r²SCAN", "program": "our DFT code", "energy_above_hull_meV_per_atom": 0, "magnetic_order": "none"}, "notes_on_the_results": {"notes": ["Charges from +1 to −1 were calculated, in a supercell of 84 atoms whose images lie 12.1 Å apart. There, at one mean-value k-point, away from Γ, VASP relaxed 13 defect structures with PBEsol, and then, with r²SCAN, the best at each charge that the defect held. A relaxation stops, often at its first step in the second functional, once it is predicted to gain under 4 meV more in the first or 8 meV in the second, and that gain is counted. One that runs out of steps may have up to 50 meV left. The size correction (after Kumagai and Oba) uses a static permittivity of 16 to 22 by axis. Of three sites it is on the one that is lowest at a charge of −1, by 0.64 and 1.15 eV in PBEsol. Its other charges were started only there, and on another site its levels may differ.", "VASP then ran HSE06 on two of the defect's structures and on the perfect cell, with the atoms held. Those are the states that were stable in r²SCAN or might become so, and the hybrid hasn't tested any other charge. The valence-band top is the perfect cell's highest level, moved by r²SCAN's step from its k-point to the true top, and the gap of 1.7 eV is HSE06's by our DFT code.", "As the Fermi level rises through the gap, the defect's charge goes from 0 to −1. (0/−1) lies 0.11 eV above the valence-band top and 1.56 eV below the conduction-band bottom. No positive state was found to be stable in the gap (but no starting structure put a second hole into the first one's distortion).", "Counting from the valence-band top, the study from r²SCAN's energies, in the same gap, has (0/−1) at 0.08 eV. That study's energy at a charge of 0 isn't plain r²SCAN's, whose self-interaction tends to spread a carrier. The trapped hole's energy is taken from its orbital, as calculated in the same structure without that carrier.", "At a charge of −1, it has 2 In at 2.30 Å and 4 Ca at 2.63 to 2.76 Å, where P had 2 In at 2.57 Å and 4 Ca at 2.84 to 3.05 Å. At a charge of 0, with one unpaired electron and 65% of the atoms' spin on one C, it has 2 In at 2.31 Å and 4 Ca at 2.61 to 2.98 Å, where P had 2 In at 2.57 Å and 4 Ca at 2.84 to 3.05 Å."]}, "run_times": {"this_property": ["Our DFT code, r²SCAN single point (28 atoms, 20 k-points): 23 s on 4 vCPUs (Intel Xeon 6975P-C).", "Our DFT code, HSE06 single point with band energies (28 atoms, 12 k-points, bands at 1 k-point): 2.0 min on 32 vCPUs (Intel Xeon).", "Our DFT code, r²SCAN single point with band energies (28 atoms, 32 k-points, bands at 4 k-points): 13 s on 16 vCPUs (Intel Xeon).", "Our DFT code, r²SCAN DFPT Γ-point phonons, permittivity and Born charges with their ground state (28 atoms, 40 k-points, 176-point k-mesh for the density and further k-points of its own for the field's response): 7.5 min on 16 vCPUs (AMD EPYC).", "pydefect, finite-size charge corrections, 17 runs: 2 to 3 s each on 4 vCPUs (AMD EPYC), summing to 42 s.", "Its runs, timed or not, include those on the perfect crystal, and the semilocal search for the defect's structures."]}}